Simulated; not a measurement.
{"formula": "La2Pt2Bi", "space_group": "P4/mbm", "property": "optical response and colour of a metal", "method": {"name": "r²SCAN+rVV10", "program": "dft", "known_error": "In our tests on 21 metals, its reflectance near 633 nm missed the measured one by 4 percentage points in the median, but by 19 to 28 in copper, TiN and AuAl₂, and in an earlier test by 38 in VN."}, "notes": ["The spectrum is that of independent particles, without local fields or spin–orbit coupling. The free electrons' damping isn't calculated, but taken as 0.1 eV. The transitions between bands are smeared by 0.1 eV, and their lifetimes, which would smooth peaks and dips, are left out.", "A reflectance is a flat surface's at normal incidence, and the colour is that of its mirror reflection in daylight. They and ε are means over polarisations. The film is free-standing and has that mean ε, and the sunlight is AM1.5G. The sphere is far smaller than the wavelength, and a value for a range is a mean over photon energy. The dip is the lowest clear local minimum from 390 to 750 nm, and its place is only rough.", "r²SCAN+rVV10 misplaces the f levels of La, so the transitions from or to them are unreliable.", "The lowest plasmon is taken as the first energy at which ε₁ rises through zero with an ε₂ under 2, or under 5 if that zero is sharp. The strongest peak of energy loss can lie far higher. Over 8 eV ε₁ often grazes zero, so the plasmon can be many eV wide, and another zero could have counted. Its energy hasn't been tested against measurement."], "values": {"unscreened_plasma_energy_of_free_electrons_eV": 4.04, "least_unscreened_plasma_energy_over_polarisations_eV": 3.62, "polarisation_of_plasmon_and_onset": "along c", "lowest_plasmon_eV": 10.74, "interband_onset_eV": null, "reflectance_percent": {"450 nm": 49, "550 nm": 45, "633 nm": 49, "650 nm": 51}, "permittivity_at_633_nm": {"ε1": -1.2, "ε2": 15}, "dip_in_reflectance": {"wavelength_nm": 560, "reflectance_percent": 45}, "interband_ε2": {"0.5 eV": 36, "0.75 eV": 27, "1 eV": 27, "1.25 eV": 30, "1.5 eV": 28, "2 eV": 15, "3 eV": 15, "5 eV": 8.1}, "plasmonic_quality_−ε1/ε2_at_633_nm": 0.08, "colour_CIELAB": {"L*": 74, "a*": 3, "b*": -3, "C*": 4}, "sunlight_absorbed_by_an_opaque_piece_percent": 44, "daylight_through_a_10_nm_film_percent": 30, "width_of_hyperbolic_range_eV": 0.0, "absorption_of_a_small_sphere_in_water_um2_per_um3": {"400 to 700 nm": 15, "700 to 1350 nm": 6.1}, "mean_interband_ε2_from_800_to_2500_nm": 29}, "structure": {"cell": {"a": 8.081, "c": 3.843}, "sites": [["La", "4g", 0.1752, 0.6752, 0], ["Pt", "4h", 0.3766, 0.8766, 0.5], ["Bi", "2b", 0, 0, 0.5]], "relaxed_in": "r²SCAN+rVV10", "starting_structure": "a calculated one, made by putting other elements into a structure from the Materials Project or the Crystallography Open Database and relaxing it with the learned potential PET-OMat"}, "ground_state": {"method": "r²SCAN+rVV10", "program": "dft", "energy_above_hull_meV_per_atom": 34, "magnetic_order": "none"}, "notes_on_the_results": {"notes": ["The free electrons' plasma energy is 4.04 eV (3.6 across c and 4.8 along c). The plasmon is given for light polarised along c, where the crystal conducts best. That polarisation's ε₁ first rises through zero at 1.66 eV, but with an ε₂ of 9.4 that is too damped to count as a plasmon. The lowest zero that is sharp, or has little loss, is the plasmon at 10.74 eV.", "For light polarised along c, the ε₂ of the transitions between bands is already over 1 at 0.3 eV, the lowest energy that is looked at, so no onset is given. A clear window, in which it stays under 1 just above the plasmon, is looked for only where the plasmon lies under 5 eV.", "At 633 nm, by axis, ε is −3.6 + 18i across c and 3.7 + 9.2i along c. Depending on the polarisation, it reflects 56% across c and 35% along c, a contrast of 21 points.", "The absorption of a small sphere of it in water has no strong, clear peak between 0.5 and 5 eV, but rises to 64 μm² per μm³ by 5 eV. The sphere's plasmon needs ε₁ near −3.5 and a small ε₂.", "From 0.67 eV to 1.43 eV, ε₁ is negative for one polarisation and positive for another, and that is the widest of several such stretches. But to count as hyperbolic it has to be larger in size than ε₂ in both, and no such range is 0.05 eV wide. Within that stretch it comes nearest at 0.96 eV, where ε is 18 + 31i across c and −29 + 22i along c."]}, "run_times": {"this_property": ["r²SCAN+rVV10 single point with independent-particle optics (10 atoms, 224 k-points, 112-point k-mesh for the optics, 213 bands, k·p interpolation between the k-points): 2.5 min on 4 vCPUs (AMD EPYC)."]}}